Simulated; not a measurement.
{"formula": "LaMoO4", "space_group": "Cmcm", "property": "relaxed structure and formation energy", "method": {"name": "r²SCAN+U (U = 2.7 eV on Mo)", "program": "dft", "known_error": "On oxides and halides with a U in our tests, it missed measured formation enthalpies by 0.03 eV per atom and volumes by 1% on average. Its competing phases and elements may have used any of our builds. Put on one zero, their energies agreed within 0.13 meV per atom in nine of ten, but about one magnetic run in fifty ended in another state."}, "notes": ["The hull is built from a list of measured and predicted phases of these elements, in the same method. Most of those were relaxed by a learned potential and then loosely by DFT, which in a few left the potential's cell as it was.", "The energies of the metals with a U, and of O₂, F₂ and Cl₂, each have a shift that is fitted to measured formation enthalpies.", "A label such as O1 counts that element's sites, in the structure's order.", "The formation energy is relative to double hcp La, Mo's fitted energy and O₂'s fitted energy.", "Its gap is called direct or indirect in the zone of the magnetic cell, which is twice as large as the crystal's primitive cell and folds its bands.", "The gap in r²SCAN+U may be too narrow, but a U on Mo or W can also open a gap in a crystal that is really a metal.", "r²SCAN+U can choose the wrong magnetic order, or give one to a crystal that really has none.", "A U can give moments to a compound with one d electron that really has none, as it does the metal SrVO₃, and VO₂, whose ions really pair."], "caution": "Some of these results are doubtful; see the notes after them.", "structure": {"cell": {"a": 3.953, "b": 10.797, "c": 8.573}, "sites": [["La", "4a", 0, 0, 0], ["Mo", "4c", 0, 0.2988, 0.25], ["O", "4c", 0, 0.134, 0.25], ["O", "4c", 0, 0.8479, 0.25], ["O", "8f", 0, 0.3808, 0.0564]], "relaxed_in": "r²SCAN+U (U = 2.7 eV on Mo)", "before_relaxation": {"source": "a calculated one from the Alexandria database", "space_group": "P2_1/c", "cell": {"a": 5.839, "b": 8.897, "c": 7.938, "beta": 110.56}, "sites": [["La", "4e", 0.0405, 0.0164, 0.2616], ["Mo", "4e", 0.4171, 0.2467, 0.107], ["O", "4e", 0.2169, 0.0794, 0.5846], ["O", "4e", 0.2287, 0.069, 0.0303], ["O", "4e", 0.2463, 0.7428, 0.8061], ["O", "4e", 0.3691, 0.2005, 0.345]]}}, "values": {"formation_energy_eV_per_atom": -2.822, "energy_above_hull_meV_per_atom": 54, "band_gap_eV": 1.51, "gap_is_direct": false, "least_direct_gap_eV": 1.63, "density_g_per_cm3": 5.42, "volume_Å3_per_atom": 15.25, "magnetic_order": "antiferromagnetic", "kind_of_order_is_decided_in_this_method": true, "net_moment_μB_per_formula_unit": 0.0, "dimensions_of_bonding": 3, "is_polar": false, "nearest_neighbours_Å": {"Mo–O": 1.78, "La–O": 2.41}, "neighbours": {"La": "8 O (4 at 2.41, 2 at 2.59 and 2 at 2.70 Å)", "Mo": "5 O (1 at 1.78, 2 at 1.88 and 2 at 2.05 Å)", "O1": "1 Mo at 1.78 Å and 2 La at 2.59 Å", "O2": "2 Mo at 2.05 Å (150° apart) and 2 La at 2.70 Å", "O3": "1 Mo at 1.88 Å and 2 La at 2.41 Å"}, "shortest_distances_of_other_pairs_Å": {"La–Mo": 3.64, "La–La": 3.95, "Mo–Mo": 3.95}, "lowest_mixture_of_other_formulas": [{"formula": "La2MoO6", "space_group": "I4_1/acd", "share_of_atoms": 0.75, "formation_energy_eV_per_atom": -3.151, "structure_is_from": "the Materials Project"}, {"formula": "MoO2", "space_group": "P4_2/mnm", "share_of_atoms": 0.25, "formation_energy_eV_per_atom": -2.052, "structure_is_from": "the Materials Project"}], "energy_above_that_mixture_meV_per_atom": 54}, "notes_on_the_results": {"notes": ["DFT reaches this structure both by itself and after a learned potential has taken the relaxation's first steps. No distortion of lower symmetry was looked for, except any that an order of spins or orbitals brings, so the crystal may be unstable against one.", "The crystal's relaxation began in space group P2_1/c with 24 atoms in the primitive cell, and ended within 0.03 Å of the higher symmetry of space group Cmcm.", "Through its 8 O, La shares edges with 4 La and 4 Mo, and corners with 2 Mo. Through its 5 O, Mo shares edges with 4 La, and corners with 2 La and 2 Mo (Mo–O–Mo 150°).", "Another structure of this formula, one from Alexandria in space group C2/c, lies 44 meV per atom below the crystal. That structure has a formation energy of −2.866 eV per atom and 13.8 Å³ per atom, and is listed with 12 atoms in its primitive cell. On its own mesh of k-points, that structure's gap is 1.0 eV in r²SCAN+U (a full calculation may find another magnetic order, and a gap that differs by about 1 eV).", "Occupations of the d shells' natural orbitals, out of 1 for each spin, with U = 2.7 eV on Mo: Mo, majority 0.98, 0.40, 0.39, 0.35, 0.32 and minority 0.37, 0.36, 0.35, 0.28, 0.21.", "The electrons with a U may settle in several states, and this is the lowest that a search found in this cell."]}, "run_times": {"relaxation_and_ground_state": ["The learned potential PET-MAD, first guess at the structure, which DFT may not use (24 atoms): 24 s on 4 vCPUs (AMD EPYC).", "r²SCAN+U single point, 8 runs (24 atoms, 24 k-points): from 12 s (light settings) to 50 s (spin-polarised) on 4 vCPUs (AMD EPYC), summing to 4.3 min.", "r²SCAN+U single point, 22 runs (spin-polarised): from 8 s (24 atoms, 20 k-points, light settings) to 37 s (24 atoms, 72 k-points, light settings) on 16 vCPUs (AMD EPYC), summing to 7.0 min.", "r²SCAN+U search for the lowest filling of the orbitals, 3 runs (24 atoms, 6 k-points, spin-polarised, light settings): 22 s to 5.7 min each on 4 vCPUs (AMD EPYC), summing to 9.3 min.", "r²SCAN+U relaxation, 7 runs (24 atoms, spin-polarised): from 20 s (20 k-points, 6 steps) to 60 s (48 k-points, 15 steps) on 16 vCPUs (AMD EPYC), summing to 4.3 min.", "r²SCAN+U single point with band energies, 3 runs (24 atoms, 120 k-points, spin-polarised): from 36 s (bands at 15 k-points) to 67 s (bands at 109 k-points) on 16 vCPUs (AMD EPYC), summing to 2.4 min.", "Together these used 4.6 vCPU-hours."]}}